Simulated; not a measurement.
{"formula": "Mn2N", "space_group": "Pbcn", "property": "Bader charges", "method": {"name": "r²SCAN, with Bader's analysis of the density", "program": "our DFT code", "known_error": "In our tests on over 100 crystals, our DFT code's and VASP's mean charges of an element differed by 0.01 e in the median, and by about 0.3 e at most, in perchlorates, where our DFT code's match a calculation with all the electrons."}, "notes": ["Sites are numbered by element in the order of the structure's list, and are given only where an element's atoms differ by 0.05 e or more.", "A range is over the atoms of one site, which the magnetic order or its distortion makes unlike.", "A Bader charge is not an oxidation state: in a salt it's usually smaller, and in an alloy it also counts how the atoms share the space.", "Our own script averages the atoms' charges, and gives any maximum of the density on a bond between two like atoms of a non-metal or metalloid to those atoms.", "Electrons between the atoms, as in an electride, count as an atom's unless the density has a maximum there.", "The remaining notes are on the crystal's structure and ground state.", "r²SCAN can give a metal moments that are too large, or that the real one lacks, and can choose the wrong order.", "r²SCAN's large moments on Mn made several metals' volumes over 5% too large in our tests."], "caution": "The crystal's structure or ground state is in some doubt; see the notes after the results.", "values": {"mean_charges_e": {"Mn": 0.81, "N": -1.63}, "charges_of_unlike_sites_e": {"Mn": {"from": 0.79, "to": 0.84}}, "mean_basin_volumes_Å3": {"Mn": 11.5, "N": 10.2}}, "structure": {"cell": {"a": 4.64, "b": 5.755, "c": 4.985}, "sites": [["Mn", "8d", 0.2473, 0.1255, 0.0874], ["N", "4c", 0, 0.3705, 0.25]], "relaxed_in": "r²SCAN", "starting_structure": "a calculated one from the Materials Project"}, "ground_state": {"method": "r²SCAN", "program": "our DFT code", "energy_above_hull_meV_per_atom": 38, "magnetic_order": "antiferromagnetic"}, "notes_on_the_results": {"notes": ["The remaining notes are on the crystal's structure and ground state.", "Another structure of this formula, one built by analogy in space group P4_2/mnm, lies 33 meV per atom below the crystal.", "A non-collinear magnetic order, of which none was calculated, is likely to be lower.", "In its magnetic order, a distortion strains the crystal by up to 0.3% and shifts atoms by up to 0.04 Å, which is averaged out in the structure that is given."]}, "run_times": {"this_property": ["Our DFT code, r²SCAN single point with Bader charges (24 atoms, 336 k-points, spin-polarised): 79 s on 16 vCPUs (AMD EPYC)."]}}